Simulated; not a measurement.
{"formula": "TaMn2Pd9", "space_group": "P4/mmm", "property": "magnetic moments under pressure", "method": {"name": "r²SCAN, from cells of slightly less and more volume with the shape and atoms relaxed, at 0 K", "program": "dft", "known_error": "In our tests of r²SCAN on three strongly magnetic metals, the net moment's fall with pressure was within 12% of the measured one in two of them, but three times too small in YFe₂, and in 29 crystals whose d ln m/d ln V was 1 or more, another meta-GGA found no magnetic order in half, and typically differed by a factor of two in the rest."}, "notes": ["The values leave out spin–orbit coupling.", "The remaining notes are on the crystal's structure and ground state.", "r²SCAN can give a metal moments that are too large, or that the real one lacks, and can choose the wrong order."], "caution": "The crystal's structure or ground state is in some doubt; see the notes after the results.", "structure": {"cell": {"a": 3.916, "c": 11.741}, "sites": [["Ta", "1a", 0, 0, 0], ["Mn", "2g", 0, 0, 0.3386], ["Pd", "1c", 0.5, 0.5, 0], ["Pd", "2e", 0, 0.5, 0.5], ["Pd", "2h", 0.5, 0.5, 0.331], ["Pd", "4i", 0, 0.5, 0.1629]], "relaxed_in": "r²SCAN", "starting_structure": "a calculated one from the Alexandria database"}, "values": {"log_moment_slope_with_log_volume": 0.26, "hydrostatic_bulk_modulus_GPa": 175}, "ground_state": {"method": "r²SCAN", "program": "dft", "energy_above_hull_meV_per_atom": 16, "magnetic_order": "antiferromagnetic", "kind_of_order_is_decided_in_this_method": false}, "notes_on_the_results": {"notes": ["With 2% less and more volume (steps of 0.02 in ln V), and the shape and atoms relaxed, in the same magnetic order, the pressure changes by +3.70 and −3.32 GPa, which is a bulk modulus of 175 GPa. Each 1% of volume changes a by 0.31% and c by 0.39%.", "The integral of the spin density's size, which is 0.80 μB per atom, changes by −0.53% when squeezed and by +0.51% when stretched, so d ln m/d ln V is 0.26.", "The remaining notes are on the crystal's structure and ground state.", "The magnetic order is undecided, since the lowest states are too close to rank with confidence."]}, "run_times": {"this_property": ["r²SCAN relaxation in a fixed cell, 5 runs (12 atoms, 486 k-points, spin-polarised): from 46 s (2 steps) to 86 s (4 steps) on 16 vCPUs (Intel Xeon), summing to 5.0 min."]}}